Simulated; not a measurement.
{"formula": "Rb3Ca2UTe6", "space_group": "C2/m", "property": "effective masses", "method": {"name": "r²SCAN+rVV10 without spin–orbit coupling or phonons, as the bare bands' conductivity masses, averaged over each edge's carriers at 300 K", "program": "The DFT code and BoltzTraP2 26.3.1"}, "notes": ["A carrier's mass is the harmonic mean over directions.", "The distance to the next band is the least at one k-point, among the states within 0.1 eV of the edge.", "The moments are held in their order, which a real crystal may have lost at 300 K. Another order, even of nearly the same energy, can halve or double a heavy mass.", "In reality an actinide's 5f bands are much changed by spin–orbit coupling and by correlation, which are left out, so the figures for any edge that is made of them are only a rough guide.", "The remaining notes are on the crystal's structure and ground state.", "A partly filled 5f shell has several states in r²SCAN, and a calculation can end in one that is up to 0.1 eV per atom above the lowest, with another gap and another ranking of the magnetic orders.", "The ground state's moments on uranium are the spins alone, without the orbital moments that spin–orbit coupling brings. The real moments on uranium, and their order, may be quite different, or they may vanish.", "With moments on an open 5f shell, the gap in r²SCAN+rVV10 was typically one to two thirds of HSE06's in our tests, both without spin–orbit coupling, which may narrow them.", "With spin–orbit coupling a gap in r²SCAN+rVV10 is usually too narrow, so it needn't be nearer the real one than the gap without.", "r²SCAN+rVV10 can choose the wrong magnetic order, or give one to a crystal that really has none."], "caution": "Some of these results are doubtful; see the notes after them.", "values": {"electron_mass_mₑ": 4.3, "electron_masses_by_direction_mₑ": {"along a": 1.8, "along b": 8.7, "normal to the ab plane": 30}, "electron_density_of_states_mass_mₑ": 6.9, "effective_density_of_conduction_states_at_300_K_per_cm3": 4.5e+20, "distance_to_the_next_conduction_band_of_its_spin_eV": 0.0, "hole_mass_mₑ": 4.2, "hole_masses_by_direction_mₑ": {"along a": 2.0, "along b": 7.0, "normal to the ab plane": 14}, "hole_density_of_states_mass_mₑ": 7.2, "effective_density_of_valence_states_at_300_K_per_cm3": 4.8e+20, "distance_to_the_next_valence_band_of_its_spin_eV": 0.0}, "structure": {"cell": {"a": 7.891, "b": 13.655, "c": 8.795, "beta": 107.34}, "sites": [["Rb", "2a", 0, 0, 0], ["Rb", "4g", 0, 0.327, 0], ["Ca", "4h", 0, 0.1658, 0.5], ["U", "2d", 0, 0.5, 0.5], ["Te", "4i", 0.253, 0, 0.7041], ["Te", "8j", 0.2252, 0.3417, 0.7013]], "relaxed_in": "r²SCAN+rVV10", "starting_structure": "a calculated one from the Alexandria database"}, "ground_state": {"method": "r²SCAN+rVV10", "program": "dft", "energy_above_hull_meV_per_atom": 0, "magnetic_order": "antiferromagnetic"}, "notes_on_the_results": {"notes": ["The magnetic cell is twice as large as the crystal's primitive cell. That folds the bands, so the next band can be the same one, brought from another wavevector.", "A check of the slopes at some points suggests that the interpolation makes the holes about 12% too heavy.", "The remaining notes are on the crystal's structure and ground state.", "The ground state's band edges weren't searched for again with spin–orbit coupling, so its gap with that may be too wide."], "on_the_method": {"known_error": "We have no test on magnets or on bands as narrow as its electrons' and holes', whose masses depend strongly on the functional, and whose real carriers often hop as small polarons."}}, "run_times": {"this_property": ["r²SCAN+rVV10 single point with band energies, 6 runs (24 atoms, 48 k-points, spin-polarised): from 36 s (bands at 1 k-point) to 7.7 min (bands at 320 k-points) on 16 vCPUs (Intel Xeon), summing to 23 min.", "BoltzTraP2, band interpolation and Boltzmann transport (24 atoms, 28 bands, 432 irreducible k-points): 4 s on 4 vCPUs (AMD EPYC).", "Together these used 6.2 vCPU-hours."]}}